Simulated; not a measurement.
{"formula": "VRuSb", "space_group": "F-43m", "property": "Seebeck coefficient against doping and temperature", "of": {"carriers": "holes"}, "method": {"name": "Boltzmann equation at a constant relaxation time, on r²SCAN's bands with spin–orbit coupling", "program": "The DFT code and BoltzTraP2 26.3.1", "known_error": "In our tests on 18 doped crystals with gaps under 1 eV in r²SCAN, it missed 76 measured coefficients by 24 μV/K in the median, and nine in ten by under 100."}, "notes": ["BoltzTraP2 interpolated the bands from 148 k-points that symmetry leaves distinct, and misses further points near the edges by about 1 meV.", "In an intermetallic compound of a transition metal, HSE06 can make the gap far too wide.", "The undoped values hang on the gap, and the coefficient above all on the assumption that electrons and holes have the same relaxation time. At 300 K they hold only for a perfect crystal, since a real one's defects can outnumber so few carriers.", "Each mass is that of one parabolic band with as many holes and the same conductivity or Seebeck coefficient. Those are of the holes alone, and count the undoped crystal's own among them.", "While one sign of carrier conducts, the coefficient depends on how the relaxation time changes with energy, and not on its length. The second set of values has scattering in proportion to the density of states, which in doped crystals missed measurements by more, nearly always falling short, and sometimes had the wrong sign.", "Doping only moves the Fermi level in the static crystal's bands, which is crude at 10²¹ per cm³. Phonon drag and polarons are left out, and whether the crystal can be so doped or so heated isn't calculated."], "caution": "Some of these results are doubtful; see the notes after them.", "structure": {"cell": {"a": 6.007}, "sites": [["V", "4a", 0, 0, 0], ["Ru", "4c", 0.25, 0.25, 0.25], ["Sb", "4b", 0.5, 0.5, 0.5]], "relaxed_in": "r²SCAN", "starting_structure": "a calculated one from the Materials Project"}, "values": {"net_doping_per_cm3": [1e+18, 1e+19, 1e+20, 1e+21], "seebeck_coefficient_microvolt_per_K": {"300 K": [625, 429, 242, 98], "600 K": [23, 405, 346, 172], "900 K": [-21, 38, 322, 228]}, "seebeck_coefficient_with_scattering_by_density_of_states_microvolt_per_K": {"300 K": [540, 346, 165, 56], "600 K": [-252, 139, 260, 102], "900 K": [-179, -154, 128, 141]}, "conductivity_over_relaxation_time_1e18_per_ohm_m_s": {"300 K": [0.031, 0.31, 3.0, 29], "600 K": [0.22, 0.35, 2.8, 27], "900 K": [1.7, 1.7, 3.0, 24]}, "undoped_seebeck_coefficient_microvolt_per_K": {"300 K": -142, "600 K": -54, "900 K": -28}, "undoped_seebeck_coefficient_with_scattering_by_density_of_states_microvolt_per_K": {"300 K": -510, "600 K": -286, "900 K": -182}, "undoped_conductivity_over_relaxation_time_1e18_per_ohm_m_s": {"300 K": 0.0012, "600 K": 0.22, "900 K": 1.8}, "undoped_carriers_of_each_sign_per_cm3": {"300 K": 1.5e+16, "600 K": 3.2e+18, "900 K": 3e+19}, "fermi_level_below_the_valence_band_top_eV": {"300 K": [-0.12, -0.06, 0.01, 0.12], "600 K": [-0.23, -0.18, -0.06, 0.09], "900 K": [-0.25, -0.24, -0.15, 0.04]}, "conductivity_mass_in_electron_masses": {"300 K": [0.92, 0.92, 0.93, 0.97], "600 K": [0.99, 0.99, 0.99, 1.0], "900 K": [1.1, 1.1, 1.1, 1.2]}, "seebeck_mass_in_electron_masses": {"300 K": [2.8, 2.8, 2.9, 3.5], "600 K": [3.4, 3.4, 3.5, 3.7], "900 K": [3.9, 3.9, 3.9, 4.1]}, "highest_power_factor_over_relaxation_time_1e10_W_per_m_K2_s": {"300 K": 28, "600 K": 80, "900 K": 130}, "doping_at_that_power_factor_per_cm3": {"300 K": 8e+20, "600 K": 1e+21, "900 K": 1e+21}, "seebeck_coefficient_at_that_power_factor_microvolt_per_K": {"300 K": 110, "600 K": 172, "900 K": 228}, "gap_of_these_bands_eV": 0.42}, "ground_state": {"method": "r²SCAN", "program": "dft", "energy_above_hull_meV_per_atom": 14, "magnetic_order": "none"}, "notes_on_the_results": {"notes": ["The undoped crystal's own electrons and holes change the coefficient by 10 μV/K or more up to 10¹⁹ per cm³ at 600 K and up to 10²⁰ at 900 K, and the second set's often at heavier doping and lower temperature too. Those values, of which some even have their sign reversed, hang on the gap, and on giving electrons and holes the same relaxation time. HSE06 gives these bands a gap of 1.05 eV.", "The bands have a gap of 0.42 eV, against a gap of 0.45 eV without spin–orbit coupling.", "Within 0.3 eV of their top, the valence bands have maxima at L (4 valleys), at L (4 valleys, 0.05 eV lower) and at W (6 valleys, in one spin–orbit branch, 0.22 eV lower). Valleys with a barrier of under 15 meV between them count as one. Where the coupling parts the spins, a valley that is named for a point may lie beside it.", "The highest power factor is sought among the dopings of 10¹⁷ to 10²¹ per cm³ that give the coefficient the carriers' own sign, and leave the Fermi level within 0.5 eV of the gap. At 600 and 900 K it is still rising at one of those limits.", "The remaining notes are on the crystal's structure and ground state.", "In r²SCAN, a gap as narrow as this crystal's is often half the real one, or less."]}, "run_times": {"this_property": ["r²SCAN+SOC single point with band energies, 3 runs (3 atoms, 7×7×7 k-mesh): from 10 s (bands at 19 k-points) to 23 s (bands at 134 k-points) on 4 vCPUs (AMD EPYC), summing to 46 s.", "BoltzTraP2, band interpolation and Boltzmann transport (3 atoms, 16 bands, 148 irreducible k-points): 20 s on 4 vCPUs (AMD EPYC).", "BoltzTraP2, band interpolation and search for valleys (3 atoms, 16 bands, 148 irreducible k-points): 6 s on 4 vCPUs (AMD EPYC).", "Together these used 4.8 vCPU-minutes."]}}